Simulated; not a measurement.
{"formula": "CaLaPtZn", "space_group": "Amm2", "property": "optical response and colour of a metal", "method": {"name": "r²SCAN", "program": "dft", "known_error": "In our tests on 21 metals, its reflectance near 633 nm missed the measured one by 4 percentage points in the median, but by 19 to 28 in copper, TiN and AuAl₂, and in an earlier test by 38 in VN."}, "notes": ["The spectrum is that of independent particles, without local fields or spin–orbit coupling. The free electrons' damping isn't calculated, but taken as 0.1 eV. The transitions between bands are smeared by 0.1 eV, and their lifetimes, which would smooth peaks and dips, are left out.", "A reflectance is a flat surface's at normal incidence, and the colour is that of its mirror reflection in daylight. They and ε are means over polarisations. The film is free-standing and has that mean ε, and the sunlight is AM1.5G. The sphere is far smaller than the wavelength, and a value for a range is a mean over photon energy. The dip is the lowest clear local minimum from 390 to 750 nm, and its place is only rough.", "r²SCAN misplaces the f levels of La, so the transitions from or to them are unreliable.", "The lowest plasmon is taken as the first energy at which ε₁ rises through zero with an ε₂ under 2, or under 5 if that zero is sharp. The strongest peak of energy loss can lie far higher. Over 8 eV ε₁ often grazes zero, so the plasmon can be many eV wide, and another zero could have counted. Its energy hasn't been tested against measurement."], "values": {"unscreened_plasma_energy_of_free_electrons_eV": 3.13, "least_unscreened_plasma_energy_over_polarisations_eV": 3.0, "polarisation_of_plasmon_and_onset": "none, as they are those of the mean ε", "lowest_plasmon_eV": 11.58, "interband_onset_eV": null, "reflectance_percent": {"450 nm": 44, "550 nm": 49, "633 nm": 64, "650 nm": 66}, "permittivity_at_633_nm": {"ε1": -8.0, "ε2": 11}, "dip_in_reflectance": {"wavelength_nm": 510, "reflectance_percent": 42}, "interband_ε2": {"0.5 eV": 91, "0.75 eV": 66, "1 eV": 46, "1.25 eV": 27, "1.5 eV": 22, "2 eV": 9.9, "3 eV": 8.7, "5 eV": 5.0}, "plasmonic_quality_−ε1/ε2_at_633_nm": 0.76, "colour_CIELAB": {"L*": 77, "a*": 10, "b*": 8, "C*": 13}, "sunlight_absorbed_by_an_opaque_piece_percent": 38, "daylight_through_a_10_nm_film_percent": 43, "width_of_hyperbolic_range_eV": 0.0, "absorption_of_a_small_sphere_in_water_um2_per_um3": {"400 to 700 nm": 28, "700 to 1350 nm": 4.8}, "mean_interband_ε2_from_800_to_2500_nm": 49}, "structure": {"cell": {"a": 4.216, "b": 4.14, "c": 11.612}, "sites": [["Ca", "2a", 0, 0, 0], ["La", "2b", 0.5, 0, 0.2808], ["Pt", "2a", 0, 0, 0.7212], ["Zn", "2b", 0.5, 0, 0.5735]], "relaxed_in": "r²SCAN", "starting_structure": "a calculated one from the Alexandria database"}, "ground_state": {"method": "r²SCAN", "program": "dft", "energy_above_hull_meV_per_atom": 16, "magnetic_order": "none"}, "notes_on_the_results": {"notes": ["The free electrons' plasma energy is 3.13 eV (3.3 along a, 3.0 along b and 3.1 along c). The mean ε₁ first rises through zero at 0.30 eV, but with an ε₂ of 85 that is too damped to count as a plasmon. The lowest zero that is sharp, or has little loss, is the plasmon at 11.58 eV.", "Up to 8 eV, the mean ε₂ of the transitions between bands has a local peak of 95 at 0.6 eV. It is already over 1 at 0.3 eV, the lowest energy that is looked at, so no onset is given. A clear window, in which it stays under 1 just above the plasmon, is looked for only where the plasmon lies under 5 eV.", "At 633 nm, depending on the polarisation, it reflects 63% along a, 61% along b and 69% along c, a contrast of 8 points.", "Between 0.5 and 5 eV, a small sphere of it in water absorbs with its most prominent peak at 2.28 eV, where its cross-section for each volume is 31 μm² per μm³ and ε is −2.4 + 6.6i for the polarisation that absorbs most. By 5 eV that cross-section has risen further, to 83. The sphere's plasmon needs ε₁ near −3.5 and a small ε₂.", "From 5.87 eV to 6.79 eV, ε₁ is negative for one polarisation and positive for another, and that is the widest of several such stretches. But to count as hyperbolic it has to be larger in size than ε₂ in both, and no such range is 0.05 eV wide. Within that stretch it comes nearest at 6.68 eV, where ε is −1.5 + 2.8i along a, −1.3 + 2.7i along b and 0.68 + 4.2i along c."]}, "run_times": {"this_property": ["r²SCAN single point with independent-particle optics (4 atoms, 576 k-points, 77 bands, k·p interpolation between the k-points): 46 s on 4 vCPUs (AMD EPYC)."]}}